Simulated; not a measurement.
{"material": "amorphous Si₆₉P₂₁Al₁₀ oxide", "nominal_atomic_percent": {"Al": 3.27, "O": 67.27, "P": 6.87, "Si": 22.59}, "how_its_cells_were_made": "The learned potential PET-MAD-S 1.6 cooled 6 melts of about 99 atoms (starting temperature 4100 to 4500 K) at 89 to 99 K/ps, with its pressure corrected to DFT's, to 45% of their starting temperature, and then to 300 K in a few ps. VASP, in r²SCAN+rVV10 without spin, then relaxed each glass's atoms and volume at 0 K. Springs kept the hot anions from pairing. So fast a quench leaves more disorder than a real glass has, and the composition may really crystallise or unmix.", "cell": "Number 1 of 6. One cell's values scatter about the glass's.", "atoms_in_the_cell": {"Al": 3, "O": 68, "P": 7, "Si": 23}, "structure": {"method": "A learned potential's quench, last relaxed in r²SCAN+rVV10 by our DFT code.", "cubic_cell_side_angstrom": 11.141, "positions_angstrom": {"Al": [[3.97, 9.48, 6.47], [2.5, 2.83, 9.52], [10.12, 4.03, 8.54]], "O": [[6.5, 4.95, 3.04], [7.58, 8.83, 5.99], [5.53, 3.51, 1.08], [0.59, 5.19, 1.31], [5.41, 7.39, 9.33], [10.51, 2.9, 1.16], [4.75, 0.88, 10.85], [8.6, 4.89, 7.99], [11.05, 9.53, 6.77], [2.59, 1.11, 9.28], [8.61, 0.58, 3.26], [10.06, 2.78, 9.71], [0.05, 0.86, 7.3], [6.48, 2.69, 9.98], [10.25, 7.21, 4.19], [2.62, 10.4, 11.12], [11.09, 5.38, 9.03], [9.84, 7.6, 9.37], [8.15, 3.48, 1.73], [1.09, 2.31, 5.32], [4.33, 9.21, 4.11], [7.2, 6.54, 6.89], [6.88, 0.68, 1.32], [1.63, 3.17, 11.04], [3.08, 4.68, 1.58], [5.43, 2.41, 5.94], [9.08, 5.58, 5.52], [10.39, 3.32, 6.97], [9.04, 10.59, 7.62], [4.29, 0.0, 6.03], [1.65, 3.06, 7.94], [4.54, 6.65, 0.59], [0.43, 0.73, 10.7], [9.59, 5.16, 3.02], [5.27, 1.17, 8.26], [7.03, 7.3, 0.33], [6.86, 0.19, 6.5], [8.37, 7.89, 2.52], [5.21, 8.07, 6.41], [2.34, 8.96, 6.52], [1.5, 3.01, 2.7], [0.36, 5.08, 4.79], [1.25, 9.96, 8.94], [7.16, 0.24, 9.92], [7.19, 4.15, 6.0], [10.14, 2.88, 3.7], [6.12, 10.88, 3.63], [6.49, 6.96, 4.59], [10.82, 7.66, 1.62], [4.32, 10.52, 1.9], [9.24, 0.89, 0.27], [5.17, 9.51, 10.7], [9.81, 0.03, 5.38], [6.2, 5.15, 10.33], [8.09, 9.67, 0.64], [2.25, 7.19, 1.68], [6.5, 2.32, 3.3], [4.96, 4.75, 5.15], [3.99, 3.61, 9.97], [5.22, 4.35, 7.64], [0.24, 0.75, 3.38], [0.91, 7.47, 8.13], [4.22, 9.59, 8.24], [6.82, 9.34, 8.42], [10.21, 9.61, 3.29], [4.26, 6.39, 3.21], [6.03, 8.8, 2.25], [0.92, 7.06, 10.55]], "P": [[6.56, 7.66, 5.96], [5.12, 9.81, 3.03], [10.33, 10.86, 6.79], [8.09, 5.25, 6.65], [10.25, 5.67, 4.35], [11.12, 6.89, 9.28], [5.58, 3.9, 6.31]], "Si": [[10.02, 11.12, 3.74], [5.5, 5.76, 3.97], [6.62, 3.56, 2.23], [1.66, 3.91, 1.31], [4.18, 10.61, 0.25], [7.54, 10.06, 7.21], [5.78, 6.63, 10.7], [0.85, 6.76, 1.0], [5.36, 8.99, 9.14], [9.64, 3.59, 2.33], [10.45, 1.88, 10.97], [9.92, 8.11, 2.85], [0.61, 2.5, 6.87], [3.54, 6.21, 1.75], [0.55, 2.31, 3.8], [5.88, 1.23, 9.73], [7.38, 8.44, 1.38], [1.7, 0.01, 9.97], [1.24, 8.99, 7.66], [7.89, 0.07, 0.2], [7.06, 0.85, 2.9], [5.43, 3.76, 10.58], [5.39, 0.91, 6.69]]}}, "density": {"method": "The volume that VASP's r²SCAN+rVV10 gave after the learned potential's quench.", "known_error": "It was 4% from the measured density (root mean square) in 45 oxide glasses and dense films.", "g_per_cm3": 2.44}, "thermal_conductivity": {"method": "Calculated by the harmonic theory of Allen and Feldman, in r²SCAN+rVV10 without spin, by our plane-wave PAW DFT code. That relaxed the cell's atoms again at its volume, to 0.003 eV/Å, and found its force constants by perturbation theory, at 500 eV and Γ. They were interpolated to 4×4×4 wavevectors, with the long-ranged forces of the Born charges. A mode's diffusivity sums its couplings to the others by the heat flux, and we gave that sum's delta function a Gaussian's standard deviation of 1.5 meV, which is four spacings of the lower half of the modes. The modes have Bose–Einstein statistics, and the structure is frozen at every temperature. Anharmonicity, the long free paths of sound waves, any electrons' heat and a film's interfaces are left out.", "known_error": "It usually reads low, and it failed its check on films. For about 55 bulk oxide glasses at room temperature, it gave a median 0.8 of the measured value, and 0.65 to 1.1 for eight in ten. About a quarter of those were measured as diffusivities, which we multiplied by our own heat capacities. For 19 oxide and nitride films the median was 0.8 too, but that range was 0.5 to 1.6, and it predicted the changes between one laboratory's films no better than assuming none. In–Zn and In–Ga–Zn oxides read 0.45 to 0.75, and no oxide of Hf or Zr could be checked. Other temperatures are nearly unchecked, and the cold values can be much lower still, as Si₃N₄'s was at 100 K.", "cautions": ["Some of these results are doubtful; see the notes after them."], "at_300_k_w_per_m_k": 0.935, "along_x_y_and_z_at_300_k_w_per_m_k": [0.778, 1.09, 0.934], "by_temperature_w_per_m_k": {"100 K": 0.459, "150 K": 0.644, "200 K": 0.773, "250 K": 0.866, "300 K": 0.935, "400 K": 1.03, "500 K": 1.09, "600 K": 1.13}, "notes_on_the_results": {"cautions": ["In this cell, some interpolated modes away from Γ are imaginary, and are left out."]}}, "dielectric_response": {"method": "Perturbation theory in r²SCAN+rVV10 by our DFT code, on a shifted 2×2×2 mesh, with the ions' part from the harmonic modes at Γ. One soft mode can dominate that part in a cell.", "known_error": "These weren't themselves checked against measurements. In 356 oxide cells both constants were a median 2% above those of a method in VASP, whose static constant erred by about 25% against measured oxides. That one was 1.6 to 1.8 times too high for five of nine films with much La or Zr, and only 0.4 to 0.6 of the four highest measured constants, those of Nb₂O₅, SrTa₂O₆, LaLuO₃ and a bismuth borate.", "electronic_dielectric_constant": 2.28, "static_dielectric_constant": 4.6, "mean_born_charges_e": {"Al": 2.86, "O": -1.6, "P": 3.53, "Si": 3.28}}, "run_times": ["r²SCAN+rVV10 relaxation, perturbation theory with a field and Allen–Feldman sums in our DFT code (101 atoms): 445 s on 16 vCPUs (AMD EPYC)."]}